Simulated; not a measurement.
{"formula": "BaSrCa2Rh", "space_group": "P4/mmm", "property": "electric field gradients and quadrupole couplings", "method": {"name": "r²SCAN", "program": "dft", "known_error": "These runs use the DFT code's usual PAW data, as the ground state did."}, "notes": ["The gradients are for atoms at rest. Vzz is the tensor's principal value of largest size. A coupling is the size of eQVzz/h, for the isotope's tabulated quadrupole moment Q (Stone, IAEA, INDC(NDS)-0833, 2021).", "The gradients are those of the magnetic state, whose order, uneven filling of the orbitals or slight distortion can give a site a gradient or an asymmetry that the structure's symmetry forbids. Where it makes a site's atoms differ, the largest is given. An NQR line leaves out the hyperfine field of that order, which would split it.", "The remaining notes are on the crystal's structure and ground state.", "r²SCAN can give a metal moments that are too large, or that the real one lacks, and can choose the wrong order."], "caution": "Some of these results are doubtful; see the notes after them.", "values": {"sites": {"Ba": {"Vzz_1e21_V_per_m2": -1.24, "asymmetry": 0.0, "Vzz_axis": "along c", "isotope": "137Ba", "quadrupole_coupling_size_MHz": 7.07, "highest_NQR_line_MHz": 3.53}, "Sr": {"Vzz_1e21_V_per_m2": -8.42, "asymmetry": 0.0, "isotope": "87Sr", "quadrupole_coupling_size_MHz": 62.1, "highest_NQR_line_MHz": 10.4}, "Ca": {"Vzz_1e21_V_per_m2": -4.15, "asymmetry": 0.05, "isotope": "43Ca", "quadrupole_coupling_size_MHz": 4.1, "highest_NQR_line_MHz": 0.878}, "Rh": {"Vzz_1e21_V_per_m2": 0.14, "asymmetry": 0.0}}}, "structure": {"cell": {"a": 5.737, "c": 5.958}, "sites": [["Ba", "1a", 0, 0, 0], ["Sr", "1c", 0.5, 0.5, 0], ["Ca", "2e", 0, 0.5, 0.5], ["Rh", "1d", 0.5, 0.5, 0.5]], "relaxed_in": "r²SCAN", "starting_structure": "a calculated one from the Alexandria database"}, "ground_state": {"method": "r²SCAN", "program": "dft", "energy_above_hull_meV_per_atom": 51, "magnetic_order": "ferromagnetic", "kind_of_order_is_decided_in_this_method": false}, "notes_on_the_results": {"notes": ["At Sr, Ca and Rh, a coarser mesh of k-points may change the gradient by up to a quarter, or by 0.04 × 10²¹ V/m² where it is small.", "The remaining notes are on the crystal's structure and ground state.", "The magnetic order is undecided, since the lowest states are too close to rank with confidence."]}, "run_times": {"this_property": ["r²SCAN single point with electric field gradients (5 atoms, 2,016 k-points, spin-polarised): 4.3 min on 4 vCPUs (Intel Xeon).", "r²SCAN single point with electric field gradients on a coarser k-mesh as a check (5 atoms, 896 k-points, spin-polarised): 85 s on 4 vCPUs (Intel Xeon).", "Together these used 23 vCPU-minutes."]}}